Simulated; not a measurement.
{"formula": "ZrMoZn4", "space_group": "F-43m", "property": "orbital make-up of the electronic states", "method": {"name": "r²SCAN, with Löwdin's projections of the states", "program": "our DFT code", "known_error": "In our tests on 61 crystals, our DFT code and VASP agreed within 0.05 eV on a centre and 1 point on a share nine times in ten, but another choice of orbitals often changes a share by 10 to 60% of itself, and typically moves a centre by 0.1 eV, or by 0.3 for an early metal's d and 0.7 for a metal's p."}, "notes": ["Our DFT code projects the states on free atoms' orbitals, made orthogonal by Löwdin's method, and our own script averages over energy, so counts and shares are approximate.", "A shell's centre is the mean energy of the middle 80% of its filled states, over all its element's atoms, and its marks are the means around their 10% and 90% points. Its count includes its share of the bonds, so a formally empty shell has one too.", "In our tests against measurement (in arXiv:1505.05245 and arXiv:2007.11150), r²SCAN put the d states of Zn and Cd 1.6 to 3.2 eV too high.", "Energies are from the Fermi level, and states are counted down to −17 eV. A shell may have gaps between its marks, so its centre is a mean and needn't be a level. Weight in a distant band can pull a mark far out, and the centre too.", "Densities of states are of both spins, and are converged to about 5%, except beside narrow peaks and in dips. Those at the Fermi level are averaged over about 0.1 eV, so beside a steep edge they take in its tail.", "The rest of the states lies in shells that aren't named, such as most elements' outer s, or in no orbital, as between the atoms. Most metals' empty p shells aren't projected on, so their neighbours' counts and shares take in part of that weight."], "structure": {"cell": {"a": 7.103}, "sites": [["Zr", "4a", 0, 0, 0], ["Mo", "4c", 0.25, 0.25, 0.25], ["Zn", "16e", 0.6242, 0.6242, 0.6242]], "relaxed_in": "r²SCAN", "starting_structure": "a calculated one from the Alexandria database"}, "values": {"filled_shells": {"Zr 4d": {"electrons_per_atom": 3.6, "centre_eV": -1.56, "lower_mark_eV": -5.6, "upper_mark_eV": -0.4}, "Mo 4d": {"electrons_per_atom": 5.8, "centre_eV": -1.18, "lower_mark_eV": -4.0, "upper_mark_eV": -0.3}, "Zn 3d": {"electrons_per_atom": 9.9, "centre_eV": -7.33, "lower_mark_eV": -8.0, "upper_mark_eV": -6.8}}, "states_at_the_fermi_level_per_eV_per_atom": 0.38, "mean_states_per_eV_per_atom_in_ranges_from_the_fermi_level": {"−1.5 to 0 eV": 0.9, "−0.3 to 0 eV": 0.53, "0 to 0.3 eV": 0.33, "0 to 1.5 eV": 0.27}, "shares_at_the_fermi_level_percent": {"Mo 4d": 53, "Zr 4d": 15, "Zn 3d": 2, "the rest": 30}, "states_at_the_fermi_level_per_eV_per_atom_of_its_element": {"Zr 4d": 0.34, "Mo 4d": 1.19, "Zn 3d": 0.012}}, "ground_state": {"method": "r²SCAN", "program": "our DFT code", "energy_above_hull_meV_per_atom": 6, "magnetic_order": "none"}, "notes_on_the_results": {"notes": ["Within 1.5 eV of the Fermi level the density of states, per eV and atom and averaged over about 0.1 eV, is highest (1.59) at −0.40 eV. It stays above half of that from −0.78 to −0.23 eV. Within 1.5 eV of the Fermi level it is lowest (0.098) at +1.20 eV."]}, "run_times": {"this_property": ["Our DFT code, r²SCAN single point with density of states (6 atoms, 9×9×9 k-mesh, 16×16×16 k-mesh for the density of states): 26 s on 4 vCPUs (AMD EPYC)."]}}